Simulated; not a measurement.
{"step": "N2O* → NO* + N*", "face": "Pt(111)", "about": "Part of a network of reactions for the thermal atomic layer deposition of Pt on itself. The slab was cut from the crystal at rev-vdW-DF2's lattice (a = 3.954 Å), and is 6.8 Å thick, with its lowest 50% of atoms held. In rev-vdW-DF2's tests of this slab with Cl, CO and an adatom, a finer k-mesh than the energies' moved an energy of adsorption by up to 0.02 eV (1.5%), a wider cell (where the site was the same) by 0.03 eV (1.7%), and more held layers by 0.04 eV (2.7%), where the percentages are of those energies' mean size.", "method": "Plane-wave PAW DFT in our DFT code. rev-vdW-DF2 made the structures and vibrations, from starts that learned potentials proposed, and r²SCAN+rVV10, optB88-vdW and RPBE are single points on those structures. optB88-vdW is close kin to rev-vdW-DF2, so their agreement shows little, and RPBE has no dispersion, so it binds large fragments too weakly. A star marks what is adsorbed. Each fragment is alone in its cell on a clean face, where a film that grows is crowded and rough. Energies are electronic, with no zero-point energy unless they say so. The slab is Pt76, with its lowest 38 atoms held, in a cell of 1.29 nm² by 22.5 Å, with a dipole correction. Its k-mesh is 2×2 shifted for structures and 3×3 shifted for energies, which are extrapolated from a Gaussian smearing of 0.2 eV. Each energy had a search for lower electronic states. rev-vdW-DF2's also tested for a magnet, and the other methods have spin only where it found one. Wavenumbers are with the slab held still, so by the reduced mass the stretch of a bond to one of its atoms is too low, by up to about half where that atom is much the lighter. Reactants and products are each at their lowest found, and apart, from runs that aren't among those timed here. For a metal complex that any cycle doses, a whole silane, H2, O2, O3 and N2O, that is only among the forms in which it lands from the gas. Free molecules and solids were relaxed in rev-vdW-DF2 too, in cells and meshes of their own, and each method has one cutoff for them and the slab. Atoms count as bonded within 1.22 times the sum of their covalent radii plus 0.1 Å, and hollows of different stacking aren't told apart.", "search": "The learned potential PET-MAD began 18 scans and 40 guesses with the bonds half made, and refined the lowest, which it also tried at 24 other places. Another learned potential climbed from 32 copies of the lowest tops. DFT tried 2 of the lowest paths, and a lower one may exist. Moves between sites and conformers are taken to be faster than the step. One calculator jumped between all these structures, which is the likely cause of any warning on its trajectory's energy.", "known_errors": ["Against 15 barriers of small molecules on Ru, Rh, Ir and NiAl, derived from measurements (three are those of functionals that match molecular beams, one of them RPBE), the mean absolute error was 0.41 eV (46% of the mean size) in rev-vdW-DF2, 0.50 (55%) in r²SCAN+rVV10, 0.35 (39%) in optB88-vdW and 0.16 (18%) in RPBE. On average rev-vdW-DF2 put the 7 from the gas 0.56 eV (77%) too low, the 5 splittings on the surface 0.29 eV (31%) too low and the 3 recombinations 0.28 eV (22%) too high. In rev-vdW-DF2, 29 differences between them of over 0.2 eV (0.87 on average) were 58% off, and 86% had the right sign. So rev-vdW-DF2 missed our pass mark (0.2 eV and 25%, with differences under 50% off and 85% right in sign). RPBE met it. Trends between faces are barely tested. No measured case had a halogen, a precursor or a large ligand, or was on Mo or a silicide.", "A random 162 steps were searched again on PET-MAD alone, about three times as hard and from another seed. In rev-vdW-DF2 its top was over 0.1 eV lower (about 14% of a typical barrier) in 24, and that much higher in 11. Only 10 of the lower ones were converged saddles that lead to the products, and those were at most 0.5 eV lower.", "As a test of the program alone, VASP made r²SCAN+rVV10 single points on the same structures for 1099 steps of smaller fragments without spin. Its barriers differed from our DFT code's by a mean 0.004 eV (0.6% of their mean size), and by at most 0.03."], "outcome": "The top is a saddle that was converged on DFT's forces, with a negative curvature along its mode. DFT relaxations from its two sides gave the structures before and after it. Those could stop at 0.05 eV/Å, so either may be a shelf and no true minimum.", "top_above_the_reactants_eV": {"rev-vdW-DF2": 0.32, "r²SCAN+rVV10": 0.27, "optB88-vdW": 0.34, "RPBE": 0.62, "range": "0.35 eV, 90% of their mean size (0.07 eV without RPBE)"}, "top_above_the_free_molecule_eV": {"rev-vdW-DF2": 0.11, "r²SCAN+rVV10": -0.05, "optB88-vdW": 0.13, "RPBE": 0.9, "range": "0.95 eV, 319% of their mean size (0.18 eV without RPBE)", "signs": "differ"}, "reaction_energy_eV": {"rev-vdW-DF2": -1.04, "r²SCAN+rVV10": -1.32, "optB88-vdW": -0.93, "RPBE": -0.47, "range": "0.85 eV, 90% of their mean size (0.39 eV without RPBE)", "signs": "agree"}, "rates": {"about": "By transition-state theory, at kT/h over the highest in free energy of the top and the two sides, with no tunnelling, diffusion or count of equivalent paths. Where two fragments meet, a constant is per site, and is to be multiplied by both coverages. The adsorbate's atoms vibrate harmonically on a rigid slab, with imaginary modes and those under 50 cm⁻¹ raised to that, which understates the entropy of what is loosely bound.", "°C": [200, 300, 400], "forward": {"rev-vdW-DF2_zero_point_change_to_the_top_eV": -0.05, "rev-vdW-DF2_prefactor_over_the_top_at_300_°C_per_s": "2.6e+11", "log10_rate_constant_per_s": {"rev-vdW-DF2": [8.6, 9.1, 9.4], "r²SCAN+rVV10": [9.1, 9.5, 9.8], "optB88-vdW": [8.3, 8.8, 9.2], "RPBE": [5.4, 6.4, 7.2], "range": [3.7, 3.1, 2.6], "range_without_RPBE": [0.8, 0.7, 0.6]}}, "backward": {"rev-vdW-DF2_zero_point_change_to_the_top_eV": -0.02, "rev-vdW-DF2_prefactor_over_the_top_at_300_°C_per_s": "2.5e+13", "log10_rate_constant_per_s": {"rev-vdW-DF2": [-0.9, 1.6, 3.4], "r²SCAN+rVV10": [-3.5, -0.5, 1.6], "optB88-vdW": [-0.1, 2.3, 4.0], "RPBE": [1.9, 3.9, 5.4], "range": [5.4, 4.4, 3.8], "range_without_RPBE": [3.4, 2.8, 2.4]}}, "from_the_gas": {"about": "Of an ideal gas that is trapped at every collision, and then either leaves or takes this step, on 15 sites a nm².", "collisions_per_site_and_s_at_10_Pa": [12000.0, 11000.0, 10000.0], "log10_chance_per_collision": {"rev-vdW-DF2": [-4.5, -4.3, -4.0], "r²SCAN+rVV10": [-2.8, -2.8, -2.8], "optB88-vdW": [-4.7, -4.4, -4.2], "RPBE": [-12.9, -11.2, -9.9], "range": [10.1, 8.4, 7.1], "range_without_RPBE": [1.9, 1.6, 1.4]}}}, "in_rev-vdW-DF2": {"apart": {"N2O*": "N to 1 Pt", "N*": "N to 3 Pt", "NO*": "N to 3 Pt"}, "along_the_path": {"before": {"eV_against_the_top_on_the_structures_mesh": -0.02, "parting_N1–N2_Å": 1.74, "bonded": "N to 3 Pt"}, "top": {"eV_against_the_top_on_the_structures_mesh": 0.0, "parting_N1–N2_Å": 1.92, "bonded": "N to 3 Pt"}, "after": {"eV_against_the_top_on_the_structures_mesh": -1.02, "parting_N1–N2_Å": 3.12, "bonded": "N to 3 Pt (×2)"}}, "at_the_top": {"bonds_to_the_slab_Å": {"N1–Pt(s)": [1.96, 1.96, 2.0]}, "own_bonds_Å": {"N2–O3": 1.15}, "bader_charge_e": -0.48, "bader_charges_e": {"N1": -0.6, "N2": 0.49, "O3": -0.37}, "work_function_eV": {"clean": 5.95, "with_it": 5.66}, "d_band_centre_of_the_bonded_atoms_when_clean_eV": -2.18, "largest_move_of_a_slab_atom_Å": 0.17, "wavenumbers_cm-1": "37i 52 163 233 402 433 481 608 1771", "structure_Å": "N1 0.00 0.00 1.04; N2 -0.61 0.83 2.66; O3 -1.43 0.22 3.18; Pt(s) 1.70 0.23 0.11; Pt(s) -0.71 -1.57 0.11; Pt(s) -1.05 1.43 0.11"}}, "notes": ["In RPBE the reactant lies above the free molecule at this structure, so that method's rates here mean little."], "run_times": ["a search for a fragment's poses with the learned potential PET-MAD (79 atoms): 677 s on 16 vCPUs (AMD EPYC).", "a search for a step's saddles with the learned potential PET-MAD (79 atoms): 1,452 s on 16 vCPUs (AMD EPYC).", "rev-vdW-DF2 search for a saddle and its ends in our DFT code, with the learned potential PET-MAD choosing the steps (79 atoms): 940 s on 16 vCPUs (AMD EPYC).", "rev-vdW-DF2 relaxation of a slab in our DFT code (76 atoms): 85 s on 16 vCPUs (Intel Xeon).", "rev-vdW-DF2 single point on a slab in our DFT code, with a search for lower electronic states, 3 runs (76 to 79 atoms): 46 to 1,263 s each on 16 vCPUs (AMD EPYC, Intel Xeon).", "r²SCAN+rVV10 single point on a slab in our DFT code, with a search for lower electronic states, 2 runs (76 to 79 atoms): 208 to 281 s each on 16 vCPUs (AMD EPYC).", "optB88-vdW single point on a slab in our DFT code, with a search for lower electronic states, 2 runs (76 to 79 atoms): 71 to 75 s each on 16 vCPUs (AMD EPYC).", "RPBE single point on a slab in our DFT code, with a search for lower electronic states, 2 runs (76 to 79 atoms): 72 to 78 s each on 16 vCPUs (AMD EPYC, Intel Xeon).", "searches for saddles and their ends with a learned potential, and not DFT (79 atoms): 46 s on one shared H100.", "rev-vdW-DF2 force constants of an adsorbate by finite differences in our DFT code (79 atoms): 376 s on 16 vCPUs (AMD EPYC)."]}